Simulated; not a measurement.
{"formula": "Cd4GeS6", "space_group": "Cc", "property": "refractive index and optical absorption", "method": {"name": "r²SCAN by independent particles, moved to HSE06's gap, without excitons, local fields, phonons or spin–orbit coupling", "program": "dft", "known_error": "In our tests on 54 crystals with direct gaps over 1.2 eV, it missed the refractive index measured below the gap by 3% on average, while Abbe numbers were about a quarter too high, and absorption near the edge was often only half the measured."}, "notes": ["The onsets share the error of HSE06's gap. In our tests on 150 semiconductors to which it gave 1 to 4 eV, HSE06 missed the measured gap by 0.3 eV on average, and was up to about 1 eV too narrow in ionic ones.", "The remaining notes are on the crystal's structure and ground state.", "The gap in r²SCAN is typically 20 to 30% too narrow, by our tests."], "values": {"refractive_index_at_long_wavelengths": 2.34, "electronic_permittivity": 5.48, "refractive_index_at_589_nm": 2.48, "refractive_index_at_589_nm_by_polarisation": {"along b": 2.47, "at 19° from c": 2.48, "at 39° from a": 2.49}, "birefringence_at_long_wavelengths": 0.018, "birefringence_at_589_nm": 0.02, "abbe_number": null, "onset_of_direct_absorption_at_1_per_μm_eV": 2.61, "onset_above_band_gap_eV": 0.17, "onset_of_direct_absorption_at_10_per_μm_eV": 3.89, "direct_absorption_at_589_nm_per_μm": 0, "efficiency_of_an_ideal_solar_cell_0.5_μm_thick_by_direct_absorption_percent": 10.4}, "structure": {"cell": {"a": 12.467, "b": 7.164, "c": 12.503, "beta": 110.17}, "sites": [["Cd", "4a", 0, 0.0803, 0], ["Cd", "4a", 0.1339, 0.3005, 0.3445], ["Cd", "4a", 0.3177, 0.3871, 0.6916], ["Cd", "4a", 0.3448, 0.1065, 0.0029], ["Ge", "4a", 0.068, 0.229, 0.7542], ["S", "4a", 0.1139, 0.4796, 0.6752], ["S", "4a", 0.1413, 0.0199, 0.2041], ["S", "4a", 0.1431, 0.273, 0.9399], ["S", "4a", 0.3228, 0.2454, 0.5067], ["S", "4a", 0.381, 0.2635, 0.1994], ["S", "4a", 0.4497, 0.2754, 0.8858]], "relaxed_in": "r²SCAN", "starting_structure": "a measured one from the Crystallography Open Database"}, "ground_state": {"method": "r²SCAN", "program": "dft", "energy_above_hull_meV_per_atom": 1, "magnetic_order": "none"}, "notes_on_the_results": {"notes": ["Every transition is moved up by 0.57 eV, which makes the least direct gap 2.43 eV, as in HSE06. That is also its band gap.", "The transition across r²SCAN's least direct gap, at Γ, is weak: its Kane energy 2|p|²/m is 0.80 eV, as a mean over polarisations. The first transition at that point whose mean Kane energy is 1 eV or more lies 0.16 eV higher.", "Some polarisation reaches 1 per μm at 2.55 eV, and at 2.65 eV all of them do, a spread of 0.11 eV. The first polarisation lies at 32° from a and the last nearly perpendicular to the bc plane, 49° apart.", "Up to 9 eV, the mean ε₂, smoothed by 0.1 eV, has peaks of 8.8 at 5.5 eV and 8.0 at 7.6 eV.", "The mean index rises by 0.1556 from 656 to 486 nm, for an Abbe number of 9.5, which doesn't count, since the crystal absorbs at or near those wavelengths.", "Sunlight (AM1.5G) offers 7.0 mA/cm² above the band gap of 2.43 eV, of which a film 500 nm thick on a mirror, with no reflection at its front, absorbs 5.3. With only the radiative loss of a perfect absorber with that gap, a film's efficiency would be 10.4%."]}, "run_times": {"this_property": ["HSE06 single point with band energies (22 atoms, 24 k-points, bands at 3 k-points): 43 s on 32 vCPUs (AMD EPYC).", "r²SCAN single point with independent-particle optics (22 atoms, 32 k-points, 227 bands, k·p interpolation between the k-points): 2.3 min on 4 vCPUs (AMD EPYC).", "r²SCAN single point with independent-particle optics (22 atoms, 32 k-points, 1 k-point for the optics, 38 empty bands): 60 s on 4 vCPUs (AMD EPYC).", "Together these used 36 vCPU-minutes."]}}